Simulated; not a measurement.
{"formula": "Lu2Au2Sn", "space_group": "P4_2/mnm", "property": "optical response and colour of a metal", "method": {"name": "r²SCAN", "program": "dft", "known_error": "In our tests on 21 metals, its reflectance near 633 nm missed the measured one by 4 percentage points in the median, but by 19 to 28 in copper, TiN and AuAl₂, and in an earlier test by 38 in VN."}, "notes": ["The spectrum is that of independent particles, without local fields or spin–orbit coupling. The free electrons' damping isn't calculated, but taken as 0.1 eV. The transitions between bands are smeared by 0.1 eV, and their lifetimes, which would smooth peaks and dips, are left out.", "A reflectance is a flat surface's at normal incidence, and the colour is that of its mirror reflection in daylight. They and ε are means over polarisations. The film is free-standing and has that mean ε, and the sunlight is AM1.5G. The sphere is far smaller than the wavelength, and a value for a range is a mean over photon energy.", "r²SCAN puts the filled d bands of Au too high, so any transitions from them begin too low, in a true metal by some tenths of an eV.", "The lowest plasmon is taken as the first energy at which ε₁ rises through zero with an ε₂ under 2, or under 5 if that zero is sharp. The strongest peak of energy loss can lie far higher. Over 8 eV ε₁ often grazes zero, so the plasmon can be many eV wide, and another zero could have counted. Its energy hasn't been tested against measurement."], "caution": "The crystal's structure or ground state is in some doubt; see the notes after the results.", "structure": {"cell": {"a": 7.76, "c": 7.316}, "sites": [["Lu", "4f", 0.1538, 0.1538, 0], ["Lu", "4g", 0.3154, 0.6846, 0], ["Au", "8j", 0.3712, 0.3712, 0.2182], ["Sn", "4d", 0, 0.5, 0.25]], "relaxed_in": "r²SCAN", "starting_structure": "a calculated one from the Open Quantum Materials Database"}, "values": {"unscreened_plasma_energy_of_free_electrons_eV": 3.22, "least_unscreened_plasma_energy_over_polarisations_eV": 2.82, "polarisation_of_plasmon_and_onset": "along c", "lowest_plasmon_eV": 14.62, "interband_onset_eV": null, "reflectance_percent": {"450 nm": 59, "550 nm": 64, "633 nm": 61, "650 nm": 61}, "permittivity_at_633_nm": {"ε1": -1.1, "ε2": 23}, "interband_ε2": {"0.5 eV": 70, "0.75 eV": 55, "1 eV": 54, "1.25 eV": 37, "1.5 eV": 30, "2 eV": 24, "3 eV": 14, "5 eV": 5.5}, "plasmonic_quality_−ε1/ε2_at_633_nm": 0.05, "colour_CIELAB": {"L*": 83, "a*": -3, "b*": 3, "C*": 4}, "sunlight_absorbed_by_an_opaque_piece_percent": 36, "daylight_through_a_10_nm_film_percent": 18, "width_of_hyperbolic_range_eV": 0.0, "absorption_of_a_small_sphere_in_water_um2_per_um3": {"400 to 700 nm": 16, "700 to 1350 nm": 3.5}, "mean_interband_ε2_from_800_to_2500_nm": 48}, "ground_state": {"method": "r²SCAN", "program": "dft", "energy_above_hull_meV_per_atom": 38, "magnetic_order": "none"}, "notes_on_the_results": {"notes": ["The free electrons' plasma energy is 3.22 eV (2.8 across c and 3.9 along c). The plasmon is given for light polarised along c, where the crystal conducts best. That polarisation's ε₁ first rises through zero at 5.27 eV, but with an ε₂ of 4.5 that is too damped to count as a plasmon. With such a loss a zero counts only if its width is under a fifth of its energy, and this one's width is 4.74 eV. The lowest zero that is sharp, or has little loss, is the plasmon at 14.62 eV.", "For light polarised along c, the ε₂ of the transitions between bands is already over 1 at 0.3 eV, the lowest energy that is looked at, so no onset is given. A clear window, in which it stays under 1 just above the plasmon, is looked for only where the plasmon lies under 5 eV.", "At 633 nm, by axis, ε is 4.5 + 28i across c and −12 + 14i along c. Depending on the polarisation, it reflects 57% across c and 69% along c, a contrast of 12 points.", "The absorption of a small sphere of it in water has no strong, clear peak between 0.5 and 5 eV, but rises to 83 μm² per μm³ by 5 eV. The sphere's plasmon needs ε₁ near −3.5 and a small ε₂.", "From 5.27 eV to 7.68 eV, ε₁ is negative for one polarisation and positive for another, and that is the widest of several such stretches. But to count as hyperbolic it has to be larger in size than ε₂ in both, and no such range is 0.05 eV wide. Within that stretch it comes nearest at 7.08 eV, where ε is −1.3 + 4.8i across c and 0.91 + 4.9i along c.", "The remaining notes are on the crystal's structure and ground state.", "Learned potentials relaxed some other structures of this formula and put them higher, and DFT didn't calculate them, so one may still be lower."]}, "run_times": {"this_property": ["r²SCAN single point with independent-particle optics (20 atoms, 128 k-points, 370 bands, k·p interpolation between the k-points): 10 min on 4 vCPUs (Intel Xeon)."]}}